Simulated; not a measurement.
{"formula": "CaSn(PO4)2", "space_group": "C2/m", "property": "band gap", "method": {"name": "HSE06, without phonons or spin–orbit coupling, but for the values that name the coupling", "program": "dft"}, "notes": ["The change that spin–orbit coupling makes to the gap is from HSE06 made self-consistent with it.", "Coordinates of k are in the reciprocal axes of the conventional cell."], "structure": {"cell": {"a": 7.995, "b": 5.278, "c": 7.177, "beta": 91.45}, "sites": [["Ca", "2a", 0, 0, 0], ["Sn", "2c", 0, 0, 0.5], ["P", "4i", 0.3613, 0, 0.7274], ["O", "4i", 0.247, 0, 0.5527], ["O", "4i", 0.2791, 0, 0.9124], ["O", "8j", 0.0257, 0.2588, 0.2861]], "relaxed_in": "r²SCAN", "starting_structure": "a calculated one, made by putting other elements into a structure from the Materials Project or the Crystallography Open Database and relaxing it with the learned potential PET-OMat"}, "values": {"band_gap_eV": 5.5, "gap_type": "indirect", "valence_top_at": "zone-boundary point k = (1, 0, 0)", "conduction_bottom_at": "Γ", "least_direct_gap_eV": 5.68, "least_direct_gap_at": "Γ", "band_gap_with_spin_orbit_eV": 5.5, "least_direct_gap_with_spin_orbit_eV": 5.68}, "ground_state": {"method": "r²SCAN", "program": "dft", "energy_above_hull_meV_per_atom": 2, "band_gap_eV": 4.36, "band_gap_with_spin_orbit_eV": 4.36, "magnetic_order": "none"}, "notes_on_the_results": {"on_the_method": {"known_error": "In our tests on crystals other than halides to which it gave 4 to 6 eV, HSE06 missed 14 measured band gaps by 0.4 eV on average, nearly always too narrow, and 28 edges of absorption by as much, either way."}}, "run_times": {"this_property": ["HSE06 single point with band energies, 2 runs (12 atoms): 13 s (30 k-points, bands at 1 k-point) and 17 s (48 k-points, bands at 4 k-points) on 16 vCPUs (AMD EPYC).", "HSE06+SOC single point with band energies (12 atoms, 30 k-points, bands at 1 k-point): 66 s on 16 vCPUs (AMD EPYC).", "Together these used 26 vCPU-minutes."]}}